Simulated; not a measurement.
{"formula": "SrCa3(CO3)4", "space_group": "R32", "property": "Bader charges", "method": {"name": "r²SCAN, with Bader's analysis of the density", "program": "our DFT code", "known_error": "In our tests on over 100 crystals, our DFT code's and VASP's mean charges of an element differed by 0.01 e in the median, and by about 0.3 e at most, in perchlorates, where our DFT code's match a calculation with all the electrons."}, "notes": ["A Bader charge is not an oxidation state: in a salt it's usually smaller, and in an alloy it also counts how the atoms share the space.", "Our own script averages the atoms' charges, and gives any maximum of the density on a bond between two like atoms of a non-metal or metalloid to those atoms.", "The remaining notes are on the crystal's structure and ground state.", "The gap in r²SCAN is typically 20 to 30% too narrow, by our tests."], "structure": {"cell": {"a": 10.159, "c": 8.736}, "sites": [["Sr", "3a", 0, 0, 0], ["Ca", "9d", 0.5324, 0, 0], ["C", "3b", 0, 0, 0.5], ["C", "9e", 0.466, 0, 0.5], ["O", "9e", 0.5929, 0, 0.5], ["O", "9e", 0.8735, 0, 0.5], ["O", "18f", 0.0072, 0.2064, 0.8262]], "relaxed_in": "r²SCAN", "starting_structure": "a calculated one from the Alexandria database"}, "values": {"mean_charges_e": {"Sr": 1.7, "Ca": 1.67, "C": 2.38, "O": -1.35}, "mean_basin_volumes_Å3": {"Sr": 17.8, "Ca": 12.1, "C": 3.3, "O": 16.1}}, "ground_state": {"method": "r²SCAN", "program": "our DFT code", "energy_above_hull_meV_per_atom": 19, "magnetic_order": "none"}, "run_times": {"this_property": ["Our DFT code, r²SCAN single point with Bader charges (20 atoms, 160 k-points): 31 s on 4 vCPUs (AMD EPYC)."]}}